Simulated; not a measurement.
{"formula": "MgMoO4", "space_group": "C2/c", "property": "dielectric response", "method": {"name": "r²SCAN perturbation theory for the field, and r²SCAN+rVV10 finite displacements for the vibrations, at 0 K", "program": "dft", "known_error": "In our tests against measurements, in r²SCAN, electronic permittivities under 5, in transition metals' compounds, were typically 10% off (4 crystals), and static ones under 20 were 4% off (85, mostly measured at room temperature)."}, "notes": ["The indices and the reflectance, at normal incidence, hold well below the gap and above the vibrations, and the polarisability is by Clausius and Mossotti's relation. A single permittivity is a mean over directions, and the single index and the reflectance follow from the mean electronic permittivity. The principal indices are listed lowest first, and the birefringence is their spread.", "Tensors have x along a and y in the plane of a and b, and a Born tensor is that of the atom at its site's listed position, with a row for each direction of the field. An element's sites are numbered in the structure's order.", "The listed frequencies are harmonic, at Γ and transverse, with each degenerate set given once. Stability away from Γ wasn't calculated.", "The remaining notes are on the crystal's structure and ground state.", "In a wide-gap oxide of Ti, V, Nb, Ta, Mo or W, the gap in r²SCAN+rVV10 is typically 0 to 15% below the measured edge of absorption, by our tests."], "caution": "The crystal's structure or ground state is in some doubt; see the notes after the results.", "values": {"static_permittivity": 10.4, "electronic_permittivity": 3.84, "ionic_permittivity": 6.59, "refractive_index": 1.96, "principal_refractive_indices": [1.883, 1.932, 2.058], "birefringence": 0.175, "reflectance_below_the_gap": 0.105, "electronic_polarisability_Å3_per_formula_unit": 8.09, "static_permittivity_tensor": [[12.1, 0, -2.7], [0, 5.99, 0], [-2.7, 0, 13.2]], "electronic_permittivity_tensor": [[3.95, 0, -0.25], [0, 3.55, 0], [-0.25, 0, 4.01]], "born_charges_e": [{"site": "Mg", "mean": 2.41, "tensor": [[2.88, 0, 0.09], [0, 1.63, 0], [0.41, 0, 2.72]]}, {"site": "Mo", "mean": 4.85, "tensor": [[4.99, 0, -0.66], [0, 4.32, 0], [-1.12, 0, 5.24]]}, {"site": "O1", "mean": -1.6, "tensor": [[-2.47, 0.71, 0.05], [1.03, -1.5, -0.04], [0.24, 0.11, -0.84]]}, {"site": "O2", "mean": -2.03, "tensor": [[-1.47, 0.5, 0.24], [0.23, -1.47, -0.76], [0.12, -0.86, -3.14]]}], "infrared_active_frequencies_cm-1": [192, 199, 223, 234, 261, 333, 368, 391, 421, 433, 499, 632, 721, 867, 903], "permittivity_that_each_adds": [2.02, 0.06, 0.03, 1.29, 0.04, 0.28, 0.16, 0.75, 0.16, 0.27, 0.1, 0.86, 0.24, 0.26, 0.06], "other_optical_frequencies_cm-1": [112, 170, 195, 209, 226, 252, 301, 345, 353, 397, 409, 423, 458, 475, 732, 751, 872, 937], "highest_polar_longitudinal_frequency_cm-1": 970}, "measured": ["Measured on MgMoO4 (C2/m): refractive index 1.82 (powder, at 589 nm, least principal value, grain immersion in white light).", "Measured on MgMoO4 (C2/m): refractive index 1.83 (powder, at 589 nm, middle principal value, grain immersion in white light).", "Measured on MgMoO4 (C2/m): static permittivity 7.07 (ceramic, microwave frequency).", "Measured on MgMoO4 (C2/m): static permittivity 7 (polycrystal, microwave measurement)."], "structure": {"cell": {"a": 6.279, "b": 12.014, "c": 4.828, "beta": 130.02}, "sites": [["Mg", "4e", 0, 0.0901, 0.25], ["Mo", "4e", 0, 0.5992, 0.25], ["O", "8f", 0.2171, 0.3175, 0.7317], ["O", "8f", 0.2441, 0.4587, 0.2203]], "relaxed_in": "r²SCAN+rVV10", "starting_structure": "a calculated one from the Alexandria database"}, "ground_state": {"method": "r²SCAN+rVV10", "program": "dft", "energy_above_hull_meV_per_atom": 45, "magnetic_order": "none"}, "notes_on_the_results": {"notes": ["Light that passes straight through the layers has indices of 1.932 and 2.058, which differ by 0.126.", "For a field straight across the layers the static permittivity is 5.99. Of the 6.59 that the ions add to the mean permittivity, 2.02 comes from the vibration at 192 cm⁻¹ (kinetic energy 83% O and 10% Mo), 1.29 from that at 234 cm⁻¹ (84% O and 10% Mo) and 0.86 from that at 632 cm⁻¹ (79% O and 20% Mo). The polar vibrations' mean frequency, weighted by what each adds and taken over inverse squares, is 263 cm⁻¹.", "The lowest optical vibration's kinetic energy is 72% Mo and 20% O, and the highest one's 90% O.", "The structure's symmetry forbids piezoelectricity.", "The remaining notes are on the crystal's structure and ground state.", "The crystal lies 45 meV per atom above another structure of this formula, one built by analogy with a form of ZnMoO₄, in space group P2/c.", "Another structure of this formula, a measured one (COD 2300504) in space group C2/m, lies 27 meV per atom below the crystal."]}, "run_times": {"this_property": ["r²SCAN+rVV10 finite-difference Γ-point phonons with their ground state (12 atoms, 60 k-points): 78 s on 16 vCPUs (Intel Xeon).", "r²SCAN DFPT permittivity and Born charges with their ground state (12 atoms, 60 k-points, further k-points of its own for the field's response): 13 s on 16 vCPUs (Intel Xeon).", "Together these used 24 vCPU-minutes."]}}